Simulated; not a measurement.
{"formula": "CsB9H14", "space_group": "P-1", "property": "electric field gradients and quadrupole couplings", "method": {"name": "r²SCAN", "program": "dft", "known_error": "In our tests on 74 crystals, 83 quadrupole couplings of various elements lay typically 10% from the measured ones, and within 25% four times in five, though small ones can be far off."}, "notes": ["The gradients are for atoms at rest. Vzz is the tensor's principal value of largest size. A coupling is the size of eQVzz/h, for the isotope's tabulated quadrupole moment Q (Stone, IAEA, INDC(NDS)-0833, 2021). A site's number counts its element's sites in the structure's order.", "Our tests had no ²H.", "The remaining notes are on the crystal's structure and ground state.", "The gap in r²SCAN is typically 20 to 30% too narrow, by our tests."], "caution": "Some of these results are doubtful; see the notes after them.", "structure": {"cell": {"a": 5.717, "b": 8.786, "c": 9.808, "alpha": 87.53, "beta": 83.55, "gamma": 81.73}, "sites": [["Cs", "2i", 0.0887, 0.2814, 0.2844], ["B", "2i", 0.1127, 0.1405, 0.7712], ["B", "2i", 0.1391, 0.3148, 0.8521], ["B", "2i", 0.177, 0.3044, 0.6691], ["B", "2i", 0.2571, 0.1292, 0.9183], ["B", "2i", 0.2838, 0.1142, 0.6148], ["B", "2i", 0.3508, 0.9951, 0.7698], ["B", "2i", 0.3819, 0.3851, 0.7531], ["B", "2i", 0.4062, 0.296, 0.9179], ["B", "2i", 0.4655, 0.2757, 0.5813], ["H", "2i", 0.0305, 0.6058, 0.0946], ["H", "2i", 0.0782, 0.9013, 0.2215], ["H", "2i", 0.1806, 0.0809, 1.0268], ["H", "2i", 0.0342, 0.3855, 0.6084], ["H", "2i", 0.199, 0.0683, 0.5213], ["H", "2i", 0.2959, 0.8679, 0.785], ["H", "2i", 0.3385, 0.7318, 0.3821], ["H", "2i", 0.4505, 0.3592, 0.0145], ["H", "2i", 0.4166, 0.5158, 0.7409], ["H", "2i", 0.4303, 0.688, 0.1827], ["H", "2i", 0.4604, 0.3369, 0.4699], ["H", "2i", 0.4401, 0.0028, 0.2321], ["H", "2i", 0.5081, 0.1192, 0.5806], ["H", "2i", 0.482, 0.1473, 0.9281]], "relaxed_in": "r²SCAN", "starting_structure": "a measured one from the Crystallography Open Database"}, "values": {"sites": {"Cs": {"Vzz_1e21_V_per_m2": 2.8, "asymmetry": 0.26, "isotope": "133Cs", "quadrupole_coupling_size_MHz": 0.232, "highest_NQR_line_MHz": 0.049}, "B1": {"Vzz_1e21_V_per_m2": -0.99, "asymmetry": 0.03, "Vzz_axis": "towards a neighbouring H", "isotope": "11B", "quadrupole_coupling_size_MHz": 0.973, "highest_NQR_line_MHz": 0.487}, "B2": {"Vzz_1e21_V_per_m2": -0.72, "asymmetry": 0.61, "Vzz_axis": "towards a neighbouring H", "isotope": "11B", "quadrupole_coupling_size_MHz": 0.707, "highest_NQR_line_MHz": 0.375}, "B3": {"Vzz_1e21_V_per_m2": -0.72, "asymmetry": 0.63, "Vzz_axis": "towards a neighbouring H", "isotope": "11B", "quadrupole_coupling_size_MHz": 0.703, "highest_NQR_line_MHz": 0.374}, "B4": {"Vzz_1e21_V_per_m2": -1.48, "asymmetry": 0.97, "Vzz_axis": "at 15° to the line to its nearest atom, an H", "isotope": "11B", "quadrupole_coupling_size_MHz": 1.46, "highest_NQR_line_MHz": 0.835}, "B5": {"Vzz_1e21_V_per_m2": 1.07, "asymmetry": 0.93, "Vzz_axis": "at 76° to the line to its nearest atom, an H", "isotope": "11B", "quadrupole_coupling_size_MHz": 1.05, "highest_NQR_line_MHz": 0.594}, "B6": {"Vzz_1e21_V_per_m2": 1.13, "asymmetry": 0.81, "Vzz_axis": "at 88° to the line to its nearest atom, an H", "isotope": "11B", "quadrupole_coupling_size_MHz": 1.11, "highest_NQR_line_MHz": 0.614}, "B7": {"Vzz_1e21_V_per_m2": -1.74, "asymmetry": 0.7, "Vzz_axis": "at 15° to the line to its nearest atom, an H", "isotope": "11B", "quadrupole_coupling_size_MHz": 1.71, "highest_NQR_line_MHz": 0.922}, "B8": {"Vzz_1e21_V_per_m2": -1.57, "asymmetry": 0.49, "Vzz_axis": "at 22° to the line to its nearest atom, an H", "isotope": "11B", "quadrupole_coupling_size_MHz": 1.54, "highest_NQR_line_MHz": 0.801}, "B9": {"Vzz_1e21_V_per_m2": 1.77, "asymmetry": 0.51, "Vzz_axis": "at 84° to the line to its nearest atom, an H", "isotope": "11B", "quadrupole_coupling_size_MHz": 1.74, "highest_NQR_line_MHz": 0.905}, "H1": {"Vzz_1e21_V_per_m2": 2.0, "asymmetry": 0.03, "isotope": "2H", "quadrupole_coupling_size_MHz": 0.138, "highest_NQR_line_MHz": 0.105}, "H2": {"Vzz_1e21_V_per_m2": 1.98, "asymmetry": 0.02, "isotope": "2H", "quadrupole_coupling_size_MHz": 0.137, "highest_NQR_line_MHz": 0.104}, "H3": {"Vzz_1e21_V_per_m2": 2.03, "asymmetry": 0.03, "isotope": "2H", "quadrupole_coupling_size_MHz": 0.14, "highest_NQR_line_MHz": 0.106}, "H4": {"Vzz_1e21_V_per_m2": 1.99, "asymmetry": 0.03, "isotope": "2H", "quadrupole_coupling_size_MHz": 0.137, "highest_NQR_line_MHz": 0.104}, "H5": {"Vzz_1e21_V_per_m2": 2.01, "asymmetry": 0.04, "isotope": "2H", "quadrupole_coupling_size_MHz": 0.139, "highest_NQR_line_MHz": 0.105}, "H6": {"Vzz_1e21_V_per_m2": 2.02, "asymmetry": 0.03, "isotope": "2H", "quadrupole_coupling_size_MHz": 0.14, "highest_NQR_line_MHz": 0.106}, "H7": {"Vzz_1e21_V_per_m2": 1.87, "asymmetry": 0.01, "isotope": "2H", "quadrupole_coupling_size_MHz": 0.129, "highest_NQR_line_MHz": 0.097}, "H8": {"Vzz_1e21_V_per_m2": 2.04, "asymmetry": 0.06, "isotope": "2H", "quadrupole_coupling_size_MHz": 0.141, "highest_NQR_line_MHz": 0.108}, "H9": {"Vzz_1e21_V_per_m2": 2.01, "asymmetry": 0.06, "isotope": "2H", "quadrupole_coupling_size_MHz": 0.139, "highest_NQR_line_MHz": 0.106}, "H10": {"Vzz_1e21_V_per_m2": -1.07, "asymmetry": 0.54, "isotope": "2H", "quadrupole_coupling_size_MHz": 0.074, "highest_NQR_line_MHz": 0.066}, "H11": {"Vzz_1e21_V_per_m2": 1.98, "asymmetry": 0.04, "isotope": "2H", "quadrupole_coupling_size_MHz": 0.137, "highest_NQR_line_MHz": 0.104}, "H12": {"Vzz_1e21_V_per_m2": 2.01, "asymmetry": 0.08, "isotope": "2H", "quadrupole_coupling_size_MHz": 0.139, "highest_NQR_line_MHz": 0.107}, "H13": {"Vzz_1e21_V_per_m2": -1.06, "asymmetry": 0.57, "isotope": "2H", "quadrupole_coupling_size_MHz": 0.073, "highest_NQR_line_MHz": 0.066}, "H14": {"Vzz_1e21_V_per_m2": -1.09, "asymmetry": 0.15, "isotope": "2H", "quadrupole_coupling_size_MHz": 0.075, "highest_NQR_line_MHz": 0.059}}}, "ground_state": {"method": "r²SCAN", "program": "dft", "energy_above_hull_meV_per_atom": 71, "magnetic_order": "none"}, "notes_on_the_results": {"notes": ["By Löwdin's projections, B7's p orbital along the axis of Vzz holds 0.95 electrons, and the two across it 0.69 each on average; B8's p orbital along the axis of Vzz holds 0.98 electrons, and the two across it 0.73 each on average; B9's p orbital along the axis of Vzz holds 0.65 electrons, and the two across it 0.94 each on average. These counts move charge from anions to cations, so they compare only between sites with like neighbours, and to about 0.03 electron. In our tests such counts followed large changes of a gradient, but not always those of about 10%.", "Where the asymmetry is near 1, Vzz's sign and axis say little."]}, "run_times": {"this_property": ["r²SCAN single point with electric field gradients (48 atoms, 84 k-points): 14 s on 16 vCPUs (AMD EPYC).", "r²SCAN single point (48 atoms, 84 k-points): 20 s on 16 vCPUs (AMD EPYC).", "Together these used 9.1 vCPU-minutes."]}}